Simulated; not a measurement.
{"formula": "YFeF5", "space_group": "C2/c", "property": "infrared spectrum", "method": {"name": "r²SCAN+U (U = 2.5 eV on Fe), from the harmonic vibrations at Γ and the Born charges, with those charges from Berry phases, and with the electronic permittivity in HSE06", "program": "dft", "known_error": "In our tests of r²SCAN on 200 measured infrared and Raman lines of 41 crystals, half of the frequencies were within 1.6% and nine in ten within 7%, soft ones worst, but no intensity was compared with a measurement; none of those tests was on a magnet."}, "notes": ["In our tests HSE06's electronic permittivity was 5% below the measured one in MnO, and 7 to 25% below PBEsol+U's in four oxides.", "By symmetry, the optical modes are 8Ag + 10Bg, seen in Raman spectra alone; and 10Au + 11Bu, seen in infrared spectra alone.", "Only a few kinds of bond are examined in naming a mode's motion, so it may also stretch others.", "The lines are at their harmonic, transverse frequencies. Stability away from Γ wasn't calculated. Intensities are areas, averaged over directions and for a mole of the formula as it's written. A relative one has the largest as 100, and is null where symmetry forbids the line. Brackets give the direction of the field that is absorbed. Only the main shares of the kinetic energy are given.", "The remaining notes are on the crystal's structure and ground state.", "In our tests on five chlorides and bromides, the gap in r²SCAN with a U was up to 1.5 eV too narrow. We have tested no fluoride, whose gap may be several eV too narrow.", "r²SCAN+U can choose the wrong magnetic order, or give one to a crystal that really has none."], "structure": {"cell": {"a": 9.003, "b": 6.804, "c": 7.532, "beta": 114.16}, "sites": [["Y", "4e", 0, 0.4492, 0.25], ["Fe", "4a", 0, 0, 0], ["F", "4e", 0, 0.1238, 0.25], ["F", "8f", 0.0094, 0.3179, 0.9645], ["F", "8f", 0.2394, 0.0263, 0.6256]], "relaxed_in": "r²SCAN+U (U = 2.5 eV on Fe)", "starting_structure": "a calculated one from the Alexandria database"}, "values": {"infrared_active_lines": 21, "strongest_line_cm-1": 481, "its_intensity_km_per_mol": 656, "total_intensity_km_per_mol": 2042, "highest_polar_longitudinal_frequency_cm-1": 630, "lines": [{"frequency_cm-1": 39, "symmetry": "Bg", "relative_intensity": null, "raman_active": true, "kinetic_energy": "F 99%"}, {"frequency_cm-1": 53, "symmetry": "Bg", "relative_intensity": null, "raman_active": true, "kinetic_energy": "F 99%"}, {"frequency_cm-1": 82, "symmetry": "Ag", "relative_intensity": null, "raman_active": true, "kinetic_energy": "F 99%"}, {"frequency_cm-1": 98, "symmetry": "Bu (⊥ b)", "relative_intensity": 1, "raman_active": false, "kinetic_energy": "F 84%"}, {"frequency_cm-1": 101, "symmetry": "Au (∥ b)", "relative_intensity": 2, "raman_active": false, "kinetic_energy": "F 94%"}, {"frequency_cm-1": 111, "symmetry": "Bu (⊥ b)", "relative_intensity": 10, "raman_active": false, "kinetic_energy": "F 63%, Y 30%"}, {"frequency_cm-1": 131, "symmetry": "Ag", "relative_intensity": null, "raman_active": true, "kinetic_energy": "F 92%"}, {"frequency_cm-1": 132, "symmetry": "Au (∥ b)", "relative_intensity": 16, "raman_active": false, "kinetic_energy": "F 84%"}, {"frequency_cm-1": 143, "symmetry": "Bu (⊥ b)", "relative_intensity": 5, "raman_active": false, "kinetic_energy": "Fe 50%, F 46%"}, {"frequency_cm-1": 153, "symmetry": "Ag", "relative_intensity": null, "raman_active": true, "kinetic_energy": "Y 55%, F 45%"}, {"frequency_cm-1": 158, "symmetry": "Bu (⊥ b)", "relative_intensity": 3, "raman_active": false, "kinetic_energy": "F 79%"}, {"frequency_cm-1": 167, "symmetry": "Bg", "relative_intensity": null, "raman_active": true, "kinetic_energy": "F 81%, Y 19%"}, {"frequency_cm-1": 179, "symmetry": "Ag", "relative_intensity": null, "raman_active": true, "kinetic_energy": "F 75%, Y 25%"}, {"frequency_cm-1": 186, "symmetry": "Au (∥ b)", "relative_intensity": 3, "raman_active": false, "kinetic_energy": "F 50%, Fe 47%"}, {"frequency_cm-1": 188, "symmetry": "Bg", "relative_intensity": null, "raman_active": true, "kinetic_energy": "Y 77%, F 23%"}, {"frequency_cm-1": 193, "symmetry": "Au (∥ b)", "relative_intensity": 0, "raman_active": false, "kinetic_energy": "Fe 50%, F 44%"}, {"frequency_cm-1": 195, "symmetry": "Bu (⊥ b)", "relative_intensity": 16, "raman_active": false, "kinetic_energy": "F 55%, Fe 33%"}, {"frequency_cm-1": 206, "symmetry": "Bu (⊥ b)", "relative_intensity": 8, "raman_active": false, "kinetic_energy": "F 56%, Fe 36%"}, {"frequency_cm-1": 225, "symmetry": "Bg", "relative_intensity": null, "raman_active": true, "kinetic_energy": "F 97%"}, {"frequency_cm-1": 232, "symmetry": "Au (∥ b)", "relative_intensity": 3, "raman_active": false, "kinetic_energy": "Fe 58%, F 42%"}, {"frequency_cm-1": 234, "symmetry": "Bu (⊥ b)", "relative_intensity": 15, "raman_active": false, "kinetic_energy": "F 77%, Fe 19%", "motion": "stretches Fe–F"}, {"frequency_cm-1": 244, "symmetry": "Bg", "relative_intensity": null, "raman_active": true, "kinetic_energy": "Y 77%, F 23%"}, {"frequency_cm-1": 265, "symmetry": "Au (∥ b)", "relative_intensity": 4, "raman_active": false, "kinetic_energy": "F 77%"}, {"frequency_cm-1": 268, "symmetry": "Bg", "relative_intensity": null, "raman_active": true, "kinetic_energy": "F 91%"}, {"frequency_cm-1": 275, "symmetry": "Ag", "relative_intensity": null, "raman_active": true, "kinetic_energy": "F 100%"}, {"frequency_cm-1": 294, "symmetry": "Bu (⊥ b)", "relative_intensity": 0, "raman_active": false, "kinetic_energy": "Fe 54%, Y 43%"}, {"frequency_cm-1": 297, "symmetry": "Au (∥ b)", "relative_intensity": 3, "raman_active": false, "kinetic_energy": "Fe 75%", "motion": "stretches Fe–F"}, {"frequency_cm-1": 340, "symmetry": "Bu (⊥ b)", "relative_intensity": 49, "raman_active": false, "kinetic_energy": "F 87%", "motion": "stretches Fe–F"}, {"frequency_cm-1": 361, "symmetry": "Au (∥ b)", "relative_intensity": 59, "raman_active": false, "kinetic_energy": "F 77%, Y 21%"}, {"frequency_cm-1": 363, "symmetry": "Bg", "relative_intensity": null, "raman_active": true, "kinetic_energy": "F 99%", "motion": "stretches Fe–F"}, {"frequency_cm-1": 364, "symmetry": "Ag", "relative_intensity": null, "raman_active": true, "kinetic_energy": "F 92%"}, {"frequency_cm-1": 399, "symmetry": "Ag", "relative_intensity": null, "raman_active": true, "kinetic_energy": "F 96%", "motion": "stretches Fe–F"}, {"frequency_cm-1": 418, "symmetry": "Bg", "relative_intensity": null, "raman_active": true, "kinetic_energy": "F 93%", "motion": "stretches Fe–F"}, {"frequency_cm-1": 424, "symmetry": "Au (∥ b)", "relative_intensity": 0, "raman_active": false, "kinetic_energy": "F 91%"}, {"frequency_cm-1": 463, "symmetry": "Bu (⊥ b)", "relative_intensity": 9, "raman_active": false, "kinetic_energy": "F 86%", "motion": "stretches Fe–F"}, {"frequency_cm-1": 481, "symmetry": "Bu (⊥ b)", "relative_intensity": 100, "raman_active": false, "kinetic_energy": "F 84%", "motion": "stretches Fe–F"}, {"frequency_cm-1": 540, "symmetry": "Bg", "relative_intensity": null, "raman_active": true, "kinetic_energy": "F 94%", "motion": "stretches Fe–F"}, {"frequency_cm-1": 542, "symmetry": "Au (∥ b)", "relative_intensity": 1, "raman_active": false, "kinetic_energy": "F 89%", "motion": "stretches Fe–F"}, {"frequency_cm-1": 542, "symmetry": "Ag", "relative_intensity": null, "raman_active": true, "kinetic_energy": "F 100%", "motion": "stretches Fe–F"}]}, "ground_state": {"method": "r²SCAN+U", "program": "dft", "energy_above_hull_meV_per_atom": 62, "magnetic_order": "antiferromagnetic"}, "notes_on_the_results": {"notes": ["The Born charges, as means over directions and each element's atoms, are 3.61 for Y, 2.32 for Fe and −1.19 for F. A line's dipole needn't follow from the mean Born charges, since their principal values run from 1.78 to 2.68 for Fe and from −2.21 to −0.66 for F."]}, "run_times": {"this_property": ["r²SCAN+U finite-difference Γ-point phonons with their ground state (14 atoms, 48 k-points, spin-polarised): 9.9 min on 16 vCPUs (Intel Xeon).", "r²SCAN+U single point with Berry-phase polarisation, 22 runs (14 atoms, 48 k-points, spin-polarised): 36 s to 2.2 min each on 4 vCPUs (Intel Xeon), summing to 35 min.", "HSE06 single point (14 atoms, 16 k-points, spin-polarised): 2.2 min on 16 vCPUs (Intel Xeon).", "HSE06 DFPT permittivity and Born charges with their ground state (14 atoms, 16 k-points, further k-points of its own for the field's response, spin-polarised): 4.9 min on 16 vCPUs (Intel Xeon).", "Together these used 6.9 vCPU-hours."]}}